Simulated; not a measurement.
{"material": "LaIrGe3", "space_group": "I4mm (107)", "method": "Plane-wave PAW DFT in our DFT code, on a perfect, fully ordered crystal, which may really be disordered, or stable only at another pressure or temperature. The main method, r²SCAN, relaxed it at 0 K within its space group, and searched its primitive cell for a lower electronic or magnetic state. Its Fermi surface is in r²SCAN, PBEsol, LAK (the meta-GGA of Lebeda, Aschebrock and Kümmel), HSE06 and r²SCAN with spin–orbit coupling, all from that structure and any moments, with no further search. Spin–orbit coupling is left out unless it's named. The interpolated bands were cut into sheets at a row of energies, for a thermal mean at 295 K, and Chambers's formula was summed over the electrons' semiclassical orbits on them, without magnetic breakdown. Except in any section on phonons, the scattering isn't calculated. Every state is assumed to have either the same mean free path λ or the same relaxation time, whose size then cancels from the weak-field Hall coefficient.", "definitions": "The Hall tensor R is that of E = (R B) × J, and is negative for electrons. Its mean is a third of its trace. The Hall density is 1/|eR|, from that mean, and counts the carriers only for a single round pocket. ρλ is the resistivity times an equal path, and its mean is that of the mean conductivity. The Hall mobility is the size of the mean R over the mean resistivity, so in an anisotropic metal it mixes directions. It's left out where the anisotropy is extreme, or puts it above the mobility for every choice of axes. The ballistic conductance is per area of the named plane. x lies along a, y in the plane of a and b, and z at right angles to both.", "tests": "Our tests, as shares of a Hall tensor's largest component (or of 0.5e-10 m³/C, if that is more), for assumed scattering: in the main method, finer meshes and sheets moved about 4,000 metals' tensors at 0 K by a median 0.3%, about one in 100 by over 10%, and the worst by 56%. Our own sum over the triangles stands in for the orbits where the usual sheets failed, where ρλ differs over tenfold between directions, or where the tensors at 0 and 295 K lie very far apart. In PBEsol, VASP with BoltzTraP2 repeated 131 cells of up to 8 atoms within a median 2.5% for equal paths and 5% for equal times, though a tenth were over about 20% off, and the worst 73%. The finer settings moved the mean transverse magnetoresistance at 100 T nm by a median 0.3% of itself and up to 20%, where it's over 0.001%. HSE06's k-mesh is twice as coarse as the others', and neither it nor the phonons' meshes were tested.", "lab_check": "Our Hall coefficients missed their lab check, which was fixed beforehand for equal paths. In 15 nonmagnetic compounds at room temperature, two of them silicides and none an aluminide, the main method's differed from the measured ones by a median 59%, with one sign wrong, and 5 of 14 elements' signs were wrong too. For equal times the compounds' differed by 57%, with no sign wrong. With the phonons' own scattering they differed by 39%, with no sign wrong, in the 14 that gave a value. Most of the measurements are of films or were read off figures, and three doubtful ones were left out. Other studies of three of our worst misses, which we looked for only afterwards, differ from those used by up to tenfold and lie nearer to ours, so these figures may overstate our errors up to twofold.", "series": ["Crystals in I4mm with 1+2 Ge, 1 Ir and 1 X in the primitive cell: Hall coefficients", "Crystals in I4mm with 1+2 Ge, 1 La and 1 X in the primitive cell: Hall coefficients"], "doubts": ["Some of these results are doubtful; see the notes after them."], "with_the_phonons'_scattering": "Its phonons weren't calculated, so its stability is unchecked too.", "Hall_coefficient_at_295_K_for_assumed_scattering_1e-10_m3_C": {"r²SCAN": {"equal_mean_free_paths": {"field along a": 1.97, "field along c": 0.917, "mean": 1.62}, "equal_relaxation_times": {"field along a": 3.58, "field along c": 3.55, "mean": 3.57}}, "PBEsol": {"equal_mean_free_paths": {"field along a": 2.13, "field along c": 1.3, "mean": 1.85}, "equal_relaxation_times": {"field along a": 3.55, "field along c": 3.99, "mean": 3.7}}, "LAK": {"equal_mean_free_paths": {"field along a": 1.76, "field along c": 1.27, "mean": 1.59}, "equal_relaxation_times": {"field along a": 3.46, "field along c": 3.58, "mean": 3.5}}, "HSE06": {"equal_mean_free_paths": {"field along a": 1.83, "field along c": 2.49, "mean": 2.05}, "equal_relaxation_times": {"field along a": 2.13, "field along c": 3.85, "mean": 2.71}}, "r²SCAN with spin–orbit coupling": {"equal_mean_free_paths": {"field along a": 1.29, "field along c": 2.5, "mean": 1.69}, "equal_relaxation_times": {"field along a": 1.73, "field along c": 3.44, "mean": 2.3}}}, "its_mean_for_equal_paths": {"sign": "All 5 methods with a value have it positive, though they share that assumption.", "range_across_methods_1e-10_m3_C": 0.46, "as_percent_of_their_mean_size": 26.0}, "from_that_mean": {"r²SCAN": {"sign": "as of holes", "Hall_density_1e22_per_cm3": 3.85, "Hall_density_per_atom": 0.769, "Hall_mobility_for_each_nm_of_path_cm2_V_s": 0.741}, "PBEsol": {"sign": "as of holes", "Hall_density_1e22_per_cm3": 3.37, "Hall_density_per_atom": 0.674, "Hall_mobility_for_each_nm_of_path_cm2_V_s": 0.852}, "LAK": {"sign": "as of holes", "Hall_density_1e22_per_cm3": 3.92, "Hall_density_per_atom": 0.783, "Hall_mobility_for_each_nm_of_path_cm2_V_s": 0.73}, "HSE06": {"sign": "as of holes", "Hall_density_1e22_per_cm3": 3.04, "Hall_density_per_atom": 0.608, "Hall_mobility_for_each_nm_of_path_cm2_V_s": 0.905}, "r²SCAN with spin–orbit coupling": {"sign": "as of holes", "Hall_density_1e22_per_cm3": 3.68, "Hall_density_per_atom": 0.737, "Hall_mobility_for_each_nm_of_path_cm2_V_s": 0.734}}, "by_band_in_r²SCAN_for_equal_paths": {"about": "The bands near the Fermi level, upwards in energy, but for those with next to no part. Two that a screw axis sticks together on a face of the zone count as one.", "bands": [{"percent_of_the_conductivity": 10.2, "part_of_the_mean_Hall_coefficient_1e-10_m3_C": 1.91}, {"percent_of_the_conductivity": 39.8, "part_of_the_mean_Hall_coefficient_1e-10_m3_C": 3.13}, {"percent_of_the_conductivity": 50.0, "part_of_the_mean_Hall_coefficient_1e-10_m3_C": -3.42}]}, "magnetoresistance": {"about": "The rise of the resistivity in a field, in % and to no finer than 0.001, for equal paths. It depends only on the field times the path. A mean is over fields and currents along x, y and z. These values have no lab check.", "transverse_mean": {"r²SCAN": {"100 T nm": 0.82, "1000 T nm": 29.0}, "PBEsol": {"100 T nm": 0.99, "1000 T nm": 31.0}, "LAK": {"100 T nm": 0.72, "1000 T nm": 28.0}, "HSE06": {"100 T nm": 0.77, "1000 T nm": 29.0}, "r²SCAN with spin–orbit coupling": {"100 T nm": 0.82, "1000 T nm": 28.0}}, "longitudinal_mean": {"r²SCAN": {"100 T nm": 0.42, "1000 T nm": 11.0}, "PBEsol": {"100 T nm": 0.49, "1000 T nm": 13.0}, "LAK": {"100 T nm": 0.34, "1000 T nm": 11.0}, "HSE06": {"100 T nm": 0.33, "1000 T nm": 11.0}, "r²SCAN with spin–orbit coupling": {"100 T nm": 0.39, "1000 T nm": 11.0}}, "in_r²SCAN_at_100_T_nm": {"field along x": {"current along x": 0.56, "current along y": 1.1, "current along z": 0.61}, "field along y": {"current along x": 1.1, "current along y": 0.56, "current along z": 0.61}, "field along z": {"current along x": 0.72, "current along y": 0.72, "current along z": 0.12}}}, "Fermi_surface": {"r²SCAN": {"rho_lambda_1e-16_ohm_m2": {"along a": 25.1, "along c": 17.4, "mean": 21.9}, "mean_speed_1e5_m_s": 6.47, "ballistic_conductance_1e15_S_m2": {"(001)": 0.379, "(100)": 0.311, "(110)": 0.306, "(101)": 0.336, "(111)": 0.317}}, "PBEsol": {"rho_lambda_1e-16_ohm_m2": {"along a": 24.4, "along c": 17.8, "mean": 21.7}, "mean_speed_1e5_m_s": 5.97, "ballistic_conductance_1e15_S_m2": {"(001)": 0.377, "(100)": 0.318, "(110)": 0.313, "(101)": 0.34, "(111)": 0.323}}, "LAK": {"rho_lambda_1e-16_ohm_m2": {"along a": 25.2, "along c": 17.3, "mean": 21.8}, "mean_speed_1e5_m_s": 6.65, "ballistic_conductance_1e15_S_m2": {"(001)": 0.38, "(100)": 0.31, "(110)": 0.305, "(101)": 0.337, "(111)": 0.318}}, "HSE06": {"rho_lambda_1e-16_ohm_m2": {"along a": 25.6, "along c": 18.5, "mean": 22.7}, "mean_speed_1e5_m_s": 7.35, "ballistic_conductance_1e15_S_m2": {"(001)": 0.361, "(100)": 0.303, "(110)": 0.3, "(101)": 0.326, "(111)": 0.31}}, "r²SCAN with spin–orbit coupling": {"rho_lambda_1e-16_ohm_m2": {"along a": 26.5, "along c": 18.4, "mean": 23.1}, "mean_speed_1e5_m_s": 6.26, "ballistic_conductance_1e15_S_m2": {"(001)": 0.358, "(100)": 0.297, "(110)": 0.288, "(101)": 0.319, "(111)": 0.3}}}, "at_0_K": {"Hall_coefficient_1e-10_m3_C": {"r²SCAN": {"equal_mean_free_paths": {"field along a": 1.98, "field along c": 0.873, "mean": 1.61}, "equal_relaxation_times": {"field along a": 3.79, "field along c": 3.62, "mean": 3.73}}}, "largest_change_of_a_component_with_finer_meshes_and_sheets_in_r²SCAN": {"equal_mean_free_paths": {"1e-10_m3_C": 0.004, "percent_of_the_largest_component": 0.2}, "equal_relaxation_times": {"1e-10_m3_C": 0.002, "percent_of_the_largest_component": 0.0}}}, "copper_calculated_likewise": {"Hall_coefficient_at_295_K_1e-10_m3_C": {"with_the_phonons'_scattering": {"r²SCAN": -0.399, "PBEsol": -0.389, "RPBE": -0.477}, "equal_mean_free_paths": {"r²SCAN": -0.357, "PBEsol": -0.358, "LAK": -0.35, "HSE06": -0.375}, "equal_relaxation_times": {"r²SCAN": -0.452, "PBEsol": -0.453, "LAK": -0.444, "HSE06": -0.472}}, "transverse_magnetoresistance_at_100_T_nm_percent": {"r²SCAN": 0.027, "PBEsol": 0.027, "LAK": 0.027, "HSE06": 0.028}}, "structure_in_r²SCAN": {"conventional_cell": {"lengths_A": [4.4506, 4.4506, 10.0935], "angles_deg": [90.0, 90.0, 90.0]}, "primitive_vectors_A": [[-2.2253, 2.2253, 5.0467], [2.2253, -2.2253, 5.0467], [2.2253, 2.2253, -5.0467]], "fractional_sites": [["La", 0.0001, 0.0001, 0.0], ["Ir", 0.3399, 0.3399, 0.0], ["Ge", 0.5784, 0.5784, 0.0], ["Ge", 0.7364, 0.2364, 0.5], ["Ge", 0.2364, 0.7364, 0.5]]}, "notes_on_the_results": {"doubts": ["In r²SCAN its bands' parts of the mean Hall coefficient for equal paths nearly cancel, so unequal scattering could change even its sign."]}, "run_times": ["relaxation of the crystal in our DFT code, with no result as it ran out of memory: 739 s on 32 vCPUs (Intel Xeon).", "r²SCAN relaxation of the crystal, with a search for lower electronic states, in our DFT code (5 atoms): 66 s on one H100.", "r²SCAN Fermi sheets at 295 K, with their orbits in a magnetic field, in our DFT code (5 atoms): 91 s on 16 vCPUs (AMD EPYC).", "r²SCAN Fermi sheets at 0 K, with their orbits in a magnetic field, in our DFT code, 2 runs (5 atoms): 34 to 74 s each on 16 vCPUs (AMD EPYC).", "PBEsol Fermi sheets at 295 K, with their orbits in a magnetic field, in our DFT code (5 atoms): 130 s on 16 vCPUs (Intel Xeon).", "LAK Fermi sheets at 295 K, with their orbits in a magnetic field, in our DFT code (5 atoms): 93 s on 16 vCPUs (Intel Xeon).", "HSE06 Fermi sheets at 295 K, with their orbits in a magnetic field, in our DFT code (5 atoms): 67 s on 16 vCPUs (Intel Xeon).", "r²SCAN with spin–orbit coupling Fermi sheets at 295 K, with their orbits in a magnetic field, in our DFT code (5 atoms): 207 s on 16 vCPUs (Intel Xeon)."]}